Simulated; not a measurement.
{"formula": "Cu2GeS3", "space_group": "Cc", "property": "point defect", "of": {"defect": "Gd on Cu's site", "site": ["Cu", "4a", 0, 0.0848, 0]}, "method": {"name": "HSE06 supercell at one k-point, with the atoms held where r²SCAN left them after a search in PBEsol, and corrected for its size, with the 4f electrons of Gd held in the core, as many as Gd³⁺ has", "program": "VASP 6.6.1, with our DFT code for the band gap and the permittivities, and pydefect 0.10.1 for the correction", "known_error": "This sort of defect wasn't checked systematically, but donors' levels deeper than 0.1 eV were 0.3 eV from measured ones on average, and anion vacancies' 0.5 eV; any level at which the 4f shell of Gd gains or loses an electron is missing, and so is any charge that needs one."}, "notes": ["The 4f electrons of Gd are held in the core, so any band edge, level or trapping that they would bring is left out.", "The remaining notes are on the crystal's structure and ground state.", "r²SCAN puts Cu's and Ag's filled d levels too high, so such a compound's gap is typically 0.6 to 1.1 eV too narrow, and can close."], "caution": "Some of these results are doubtful; see the notes after them.", "values": {"host_band_gap_eV": 1.19, "stable_charges": null, "transition_levels": [{"charges": "+2/0", "above_valence_band_eV": null, "below_conduction_band_eV": null}]}, "structure": {"cell": {"a": 6.423, "b": 11.211, "c": 6.443, "beta": 109.05}, "sites": [["Cu", "4a", 0, 0.0848, 0], ["Cu", "4a", 0.0043, 0.2521, 0.4993], ["Ge", "4a", 0.02, 0.4126, 0.0186], ["S", "4a", 0.3796, 0.0824, 0.1328], ["S", "4a", 0.3807, 0.2471, 0.6259], ["S", "4a", 0.384, 0.4155, 0.1243]], "relaxed_in": "r²SCAN", "starting_structure": "a calculated one from the Materials Project"}, "ground_state": {"method": "r²SCAN", "program": "our DFT code", "energy_above_hull_meV_per_atom": 9, "magnetic_order": "none"}, "notes_on_the_results": {"notes": ["Charges from +2 to −2 were calculated, in a supercell of 48 atoms whose images lie 9.8 Å apart. There, at one mean-value k-point, away from Γ, VASP relaxed 18 defect structures with PBEsol, and then, with r²SCAN, the best at each charge that the defect held. A relaxation stops, often at its first step in the second functional, once it is predicted to gain under 4 meV more in the first or 8 meV in the second, and that gain is counted. One that runs out of steps may have up to 50 meV left. The size correction (after Kumagai and Oba) uses a static permittivity of 10.9 to 13.5 by axis, from our DFT code's perturbation theory with r²SCAN. That functional gives this crystal a direct gap of only 0.43 eV, so the permittivity is a rough one, from a coarse k-mesh that avoids the points of high symmetry. Of two sites it is on the one that is lowest at a charge of +2, by 0.16 eV in PBEsol. Its other charges were started only there, and on another site its levels may differ.", "VASP then ran HSE06 on four of the defect's structures and on the perfect cell, with the atoms held. Those are the states that were stable in r²SCAN or might become so, and the hybrid hasn't tested any other charge. The valence-band top is the perfect cell's highest level, moved by r²SCAN's step from its k-point to the true top, and the gap of 1.2 eV is HSE06's by our DFT code.", "As the Fermi level rises through the gap, the defect's charge seems to go from +2 to 0. (+2/0) isn't settled: at a charge of +1, the search for a trapped electron found only one that has at most a quarter of its orbital on any one atom, and whose depth this method can't give. Such a carrier can still be a small polaron that one atom shares with its neighbours. By r²SCAN or r²SCAN+rVV10, with the self-interaction taken out, most that we examined had over two thirds of their orbital on seven atoms. Whatever that state's energy, the charges +2 and 0 cross 0.71 eV above the valence-band top and 0.49 eV below the conduction-band bottom. The charge of 0 may not be stable at all, since the state at a charge of +1 may lie lower. No negative state was found to be stable in the gap (though the crossing (0/−1) lies only 0.12 eV inside the conduction band).", "Counting from the valence-band top, the study from r²SCAN's energies, in the same gap, has (+2/0) unsettled at 0.76 eV.", "At a charge of +2, it has 4 S at 2.58 to 2.70 Å, where Cu had 4 S at 2.28 to 2.31 Å, and lies 0.5 Å off the site. At a charge of 0, it has 6 S at 2.68 to 3.09 Å, 1 Ge at 2.85 Å and 2 Cu at 2.87 Å, where Cu had 4 S at 2.28 to 2.31 Å (of which 1 S is now 3.89 Å away), and lies 2.0 Å off the site, and one Ge atom has moved 0.8 Å off its site.", "At a charge of 0 it has moved so far that it is really an interstitial beside a vacancy. Only the nearest neighbours are listed, so longer bonds may be left out."]}, "run_times": {"this_property": ["Our DFT code, r²SCAN single point (12 atoms, 36 k-points): 11 s on 4 vCPUs (AMD EPYC).", "Our DFT code, HSE06 single point with band energies (12 atoms, 80 k-points, bands at 3 k-points): 2.4 min on 16 vCPUs (AMD EPYC).", "Our DFT code, r²SCAN single point with band energies (12 atoms, 100 k-points, bands at 4 k-points): 19 s on 4 vCPUs (AMD EPYC).", "Our DFT code, r²SCAN DFPT permittivity and Born charges with their ground state (12 atoms, 36 k-points): 2.9 min on 16 vCPUs (AMD EPYC).", "Our DFT code, r²SCAN DFPT Γ-point phonons with their ground state (12 atoms, 36 k-points): 16 min on 16 vCPUs (AMD EPYC).", "pydefect, finite-size charge corrections, 23 runs: 2 to 4 s each on 4 vCPUs (AMD EPYC), summing to 74 s.", "Its runs, timed or not, include those on the perfect crystal, and the semilocal search for the defect's structures."]}}